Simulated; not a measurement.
{"formula": "Ba3Ag2In4", "space_group": "C2/m", "property": "orbital make-up of the electronic states", "method": {"name": "r²SCAN, with Löwdin's projections of the states", "program": "our DFT code", "known_error": "In our tests on 61 crystals, our DFT code and VASP agreed within 0.05 eV on a centre and 1 point on a share nine times in ten, but another choice of orbitals often changes a share by 10 to 60% of itself, and typically moves a centre by 0.1 eV, or by 0.3 for an early metal's d and 0.7 for a metal's p."}, "notes": ["Our DFT code projects the states on free atoms' orbitals, made orthogonal by Löwdin's method, and our own script averages over energy, so counts and shares are approximate.", "A shell's centre is the mean energy of the middle 80% of its filled states, over all its element's atoms, and its marks are the means around their 10% and 90% points. Its count includes its share of the bonds, so a formally empty shell has one too.", "Energies are from the Fermi level, and states are counted down to −12 eV, or −17 for Ba 5p, In 5s and In 5p. A shell may have gaps between its marks, so its centre is a mean and needn't be a level. Weight in a distant band can pull a mark far out, and the centre too.", "Densities of states are of both spins, and are converged to about 5%, except beside narrow peaks and in dips. Those at the Fermi level are averaged over about 0.1 eV, so beside a steep edge they take in its tail.", "The rest of the states lies in shells that aren't named, such as most elements' outer s, or in no orbital, as between the atoms. Most metals' empty p shells aren't projected on, so their neighbours' counts and shares take in part of that weight.", "The empty d shell of Ba is projected on for the shares, and not for the counts.", "The d shell of Ba is wide enough to take in part of the neighbours' states, so its weight at the Fermi level can be too high.", "These states are calculated without spin–orbit coupling, which would split Ba 5p and In 5p."], "structure": {"cell": {"a": 11.621, "b": 5.145, "c": 9.983, "beta": 102.14}, "sites": [["Ba", "2a", 0, 0, 0], ["Ba", "4i", 0.3852, 0, 0.3041], ["Ag", "4i", 0.3171, 0, 0.6608], ["In", "4i", 0.115, 0, 0.4267], ["In", "4i", 0.2833, 0, 0.9284]], "relaxed_in": "r²SCAN", "starting_structure": "a calculated one from the Alexandria database"}, "values": {"filled_shells": {"Ba 5p": {"electrons_per_atom": 6.0, "centre_eV": -13.96, "lower_mark_eV": -14.2, "upper_mark_eV": -13.8}, "Ag 4d": {"electrons_per_atom": 9.8, "centre_eV": -4.86, "lower_mark_eV": -5.4, "upper_mark_eV": -4.3}, "In 5s": {"electrons_per_atom": 1.5, "centre_eV": -5.23, "lower_mark_eV": -6.7, "upper_mark_eV": -2.1}, "In 5p": {"electrons_per_atom": 2.6, "centre_eV": -1.59, "lower_mark_eV": -6.0, "upper_mark_eV": -0.2}}, "states_at_the_fermi_level_per_eV_per_atom": 0.66, "mean_states_per_eV_per_atom_in_ranges_from_the_fermi_level": {"−1.5 to 0 eV": 0.62, "−0.3 to 0 eV": 0.74, "0 to 0.3 eV": 0.53, "0 to 1.5 eV": 0.54}, "shares_at_the_fermi_level_percent": {"In 5p": 57, "Ba 5d": 30, "In 5s": 4, "Ag 4d": 2, "the rest": 7}, "states_at_the_fermi_level_per_eV_per_atom_of_its_element": {"Ba 5d": 0.6, "Ag 4d": 0.054, "In 5s": 0.052, "In 5p": 0.85}}, "ground_state": {"method": "r²SCAN", "program": "our DFT code", "energy_above_hull_meV_per_atom": 88, "magnetic_order": "none"}, "notes_on_the_results": {"notes": ["Within 1.5 eV of the Fermi level the density of states, per eV and atom and averaged over about 0.1 eV, is highest (0.90) at −0.50 eV. It stays above half of that from −1.23 to +0.88 eV. Within 1.5 eV of the Fermi level it is lowest (0.30) at the lower end of that range.", "The remaining notes are on the crystal's structure and ground state.", "Another structure of this formula, one from Alexandria in space group C2/m too but with its atoms arranged differently, lies 47 meV per atom below the crystal."]}, "run_times": {"this_property": ["Our DFT code, r²SCAN single point with density of states, 2 runs (9 atoms, 256 k-points, 1,372-point k-mesh for the density of states): 93 s to 1.7 min each on 16 vCPUs (Intel Xeon).", "Of these, the runs added for the analysis of the shells (methods run: r²SCAN) used 27 vCPU-minutes.", "Of these, the runs added for the analysis of the Fermi level (methods run: r²SCAN) used 25 vCPU-minutes.", "A calculation may also rest on runs that weren't added for it."]}}